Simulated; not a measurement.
{"formula": "RuC4O4", "space_group": "Ibam", "property": "band gap", "method": {"name": "HSE06, without phonons or spin–orbit coupling, but for the values that name the coupling", "program": "dft"}, "notes": ["If this gap lies between the filled and the empty d levels of Ru, excitations within that shell can absorb light far below it.", "HSE06's band edges were sought on its k-mesh, at points where the ground state's bands lie at or near their edges, and where its own levels pointed to a narrower gap. So a place that symmetry doesn't fix is usually taken from those bands, and is only rough.", "Coordinates of k are in the reciprocal axes of the conventional cell."], "structure": {"cell": {"a": 6.768, "b": 13.975, "c": 5.726}, "sites": [["Ru", "4c", 0, 0, 0], ["C", "8j", 0.1211, 0.1257, 0], ["C", "8j", 0.2578, 0.9403, 0], ["O", "8j", 0.0904, 0.4045, 0], ["O", "8j", 0.1923, 0.1998, 0]], "relaxed_in": "r²SCAN+rVV10", "starting_structure": "a calculated one from the Materials Project"}, "values": {"band_gap_eV": 3.11, "gap_type": "indirect", "valence_top_at": "near k = (0.37, 0, 0)", "conduction_bottom_at": "zone-boundary point k = (0, 1, 0)", "least_direct_gap_eV": 3.14, "least_direct_gap_at": "Γ", "band_gap_with_spin_orbit_eV": 3.11}, "ground_state": {"method": "r²SCAN+rVV10", "program": "dft", "energy_above_hull_meV_per_atom": 230, "band_gap_eV": 2.45, "magnetic_order": "none"}, "notes_on_the_results": {"notes": ["Spin–orbit coupling doesn't change the gap in r²SCAN on this structure, and so is taken not to change HSE06's."], "on_the_method": {"known_error": "In our tests on 13 compounds of Ru, Rh or Os without moments, to which it gave under 2.3 eV, HSE06's gap was always wider than the measured one, by 0.35 eV on average."}}, "run_times": {"this_property": ["HSE06 single point with band energies (18 atoms, 32 k-points, bands at 4 k-points): 19 s on 16 vCPUs (AMD EPYC).", "r²SCAN single point, 2 runs (18 atoms): 6 s (32 k-points) and 21 s (147 k-points) on 4 vCPUs.", "r²SCAN single point with band energies (18 atoms, 32 k-points, bands at 62 k-points): 7 s on 16 vCPUs (AMD EPYC).", "r²SCAN single point with band energies (18 atoms, 32 k-points, bands at 15 k-points): 20 s on 4 vCPUs (Intel Xeon).", "r²SCAN+SOC single point with band energies (18 atoms, 32 k-points, with a search for the band edges over many further k-points): 10 s on 16 vCPUs (AMD EPYC).", "Together these used 13 vCPU-minutes.", "Of these, the runs added for a study of the band edges with spin–orbit coupling (methods run: r²SCAN, r²SCAN+SOC) used 7.7 vCPU-minutes.", "A calculation may also rest on runs that weren't added for it."]}}